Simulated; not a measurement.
{"series": "A free film of a compound in the phase tetragonal (P4₂/nmc) with (112) faces, 8 layers of cations thick, at its crystal's own lattice, with 1 × (HCl taken up) on each face of the cell", "what_changes": "the compound", "about": "These values are gathered from the members' own records, and the series may have further members that aren't given here. A pair of members is compared in the methods that have both. The methods disagree on it if two put it in opposite orders, each by more than any stated margin, and it's otherwise too close to tell if one is within that margin. Signs are counted likewise. A percentage is null where the mean size is within the margin. Agreement between methods doesn't show that they're right.", "quantities": [{"quantity": "the mean surface energy of its two faces, against free HCl at 0 K, in J/m²", "methods_and_checks": ["Single points, in VASP unless another code is named, on r²SCAN+rVV10 structures that the learned potential PET-MAD searched, at 0 K with static nuclei. One-shot HSE06 is HSE06's energy and levels on r²SCAN+rVV10's orbitals, without self-consistency. It hasn't been checked against measurements. A search with twice the effort, from another seed, found a lower form, by over 0.02 J/m², in 3 of 34 films with an ending or moved ions that keep their phase. The largest gain was 0.09 J/m², or 8% of their mean surface energy. The records give the forms so found, but a film with no such start may have missed as much."], "members": [{"member": "HfO2", "note": "A film that we count as having left this phase is 0.28 J/m² lower in r²SCAN+rVV10. Any faces with which it leaves its phase are passed over, so its faces needn't be those that it has at other thicknesses. The bare film that its change counts from is only metastable, 0.30 J/m² over one that has left the phase, in r²SCAN+rVV10.", "r²SCAN+rVV10": 0.788, "r²SCAN": 0.571, "PBEsol": 0.537, "LDA": 0.694, "one-shot HSE06": 0.448}, {"member": "ZrO2", "note": "A film that we count as having left this phase is 0.17 J/m² lower in r²SCAN+rVV10. Any faces with which it leaves its phase are passed over, so its faces needn't be those that it has at other thicknesses. The bare film that its change counts from is only metastable, 0.11 J/m² over one that has left the phase, in r²SCAN+rVV10.", "r²SCAN+rVV10": 0.787, "r²SCAN": 0.595, "PBEsol": 0.552, "LDA": 0.699, "one-shot HSE06": 0.481}, {"member": "Hf0.5Zr0.5O2", "note": "A film that we count as having left this phase is 0.24 J/m² lower in r²SCAN+rVV10. Any faces with which it leaves its phase are passed over, so its faces needn't be those that it has at other thicknesses.", "r²SCAN+rVV10": 0.793, "r²SCAN": 0.59, "PBEsol": 0.553, "LDA": 0.702, "one-shot HSE06": 0.477}], "agreement": {"margin": 0.02, "all methods": {"on_each_member's_sign": {"agree": 3, "disagree": 0}, "on_each_pair's_order": {"agree": 0, "disagree": 0, "too_close_to_tell": 3}}, "r²SCAN against r²SCAN+rVV10": {"on_each_member's_sign": {"agree": 3, "disagree": 0}, "on_each_pair's_order": {"agree": 0, "disagree": 0, "too_close_to_tell": 3}, "mean_difference": -0.204, "mean_absolute_difference_as_percent_of_the_mean_size": 25.8, "mean_absolute_difference_in_changes_between_members_as_percent_of_their_mean_size": null}, "PBEsol against r²SCAN+rVV10": {"on_each_member's_sign": {"agree": 3, "disagree": 0}, "on_each_pair's_order": {"agree": 0, "disagree": 0, "too_close_to_tell": 3}, "mean_difference": -0.242, "mean_absolute_difference_as_percent_of_the_mean_size": 30.7, "mean_absolute_difference_in_changes_between_members_as_percent_of_their_mean_size": null}, "LDA against r²SCAN+rVV10": {"on_each_member's_sign": {"agree": 3, "disagree": 0}, "on_each_pair's_order": {"agree": 0, "disagree": 0, "too_close_to_tell": 3}, "mean_difference": -0.091, "mean_absolute_difference_as_percent_of_the_mean_size": 11.5, "mean_absolute_difference_in_changes_between_members_as_percent_of_their_mean_size": null}, "one-shot HSE06 against r²SCAN+rVV10": {"on_each_member's_sign": {"agree": 3, "disagree": 0}, "on_each_pair's_order": {"agree": 0, "disagree": 0, "too_close_to_tell": 3}, "mean_difference": -0.321, "mean_absolute_difference_as_percent_of_the_mean_size": 40.6, "mean_absolute_difference_in_changes_between_members_as_percent_of_their_mean_size": null}}}, {"quantity": "the film's energy over the compound's usual crystal, against free HCl at 0 K, in meV per cation", "methods_and_checks": ["Single points, in VASP unless another code is named, on r²SCAN+rVV10 structures that the learned potential PET-MAD searched, at 0 K with static nuclei. One-shot HSE06 is HSE06's energy and levels on r²SCAN+rVV10's orbitals, without self-consistency. It hasn't been checked against measurements. A search with twice the effort, from another seed, found a lower form, by over 0.02 J/m², in 3 of 34 films with an ending or moved ions that keep their phase. The largest gain was 0.09 J/m², or 8% of their mean surface energy. The records give the forms so found, but a film with no such start may have missed as much."], "members": [{"member": "HfO2", "note": "A film that we count as having left this phase is 0.28 J/m² lower in r²SCAN+rVV10. Any faces with which it leaves its phase are passed over, so its faces needn't be those that it has at other thicknesses. The bare film that its change counts from is only metastable, 0.30 J/m² over one that has left the phase, in r²SCAN+rVV10.", "r²SCAN+rVV10": 351.3, "r²SCAN": 309.6, "PBEsol": 287.3, "LDA": 311.3, "one-shot HSE06": 282.5}, {"member": "ZrO2", "note": "A film that we count as having left this phase is 0.17 J/m² lower in r²SCAN+rVV10. Any faces with which it leaves its phase are passed over, so its faces needn't be those that it has at other thicknesses. The bare film that its change counts from is only metastable, 0.11 J/m² over one that has left the phase, in r²SCAN+rVV10.", "r²SCAN+rVV10": 288.0, "r²SCAN": 251.5, "PBEsol": 237.9, "LDA": 256.5, "one-shot HSE06": 235.5}, {"member": "Hf0.5Zr0.5O2", "note": "A film that we count as having left this phase is 0.24 J/m² lower in r²SCAN+rVV10. Any faces with which it leaves its phase are passed over, so its faces needn't be those that it has at other thicknesses.", "r²SCAN+rVV10": 321.8, "r²SCAN": 283.0, "PBEsol": 265.0, "LDA": 285.4, "one-shot HSE06": 262.4}], "agreement": {"margin": 3.0, "all methods": {"on_each_member's_sign": {"agree": 3, "disagree": 0}, "on_each_pair's_order": {"agree": 3, "disagree": 0}}, "r²SCAN against r²SCAN+rVV10": {"on_each_member's_sign": {"agree": 3, "disagree": 0}, "on_each_pair's_order": {"agree": 3, "disagree": 0}, "mean_difference": -39.0, "mean_absolute_difference_as_percent_of_the_mean_size": 12.2, "mean_absolute_difference_in_changes_between_members_as_percent_of_their_mean_size": 8.2}, "PBEsol against r²SCAN+rVV10": {"on_each_member's_sign": {"agree": 3, "disagree": 0}, "on_each_pair's_order": {"agree": 3, "disagree": 0}, "mean_difference": -57.0, "mean_absolute_difference_as_percent_of_the_mean_size": 17.8, "mean_absolute_difference_in_changes_between_members_as_percent_of_their_mean_size": 22.0}, "LDA against r²SCAN+rVV10": {"on_each_member's_sign": {"agree": 3, "disagree": 0}, "on_each_pair's_order": {"agree": 3, "disagree": 0}, "mean_difference": -36.0, "mean_absolute_difference_as_percent_of_the_mean_size": 11.2, "mean_absolute_difference_in_changes_between_members_as_percent_of_their_mean_size": 13.4}, "one-shot HSE06 against r²SCAN+rVV10": {"on_each_member's_sign": {"agree": 3, "disagree": 0}, "on_each_pair's_order": {"agree": 3, "disagree": 0}, "mean_difference": -60.2, "mean_absolute_difference_as_percent_of_the_mean_size": 18.8, "mean_absolute_difference_in_changes_between_members_as_percent_of_their_mean_size": 25.8}}}, {"quantity": "the film's gap, in eV", "methods_and_checks": ["Single points, in VASP unless another code is named, on r²SCAN+rVV10 structures that the learned potential PET-MAD searched, at 0 K with static nuclei. One-shot HSE06 is HSE06's energy and levels on r²SCAN+rVV10's orbitals, without self-consistency. The crystals' ionisation energies in HSE06, one-shot or self-consistent, against 9 from photoemission on oxides and GaN: 7% off on average (our mark is 10%), and 3 are too large in size; the changes between them are 71% off (mark 50%), and 24 of 27 go the right way. This missed our marks. A search with twice the effort, from another seed, found a lower form, by over 0.02 J/m², in 3 of 34 films with an ending or moved ions that keep their phase. The largest gain was 0.09 J/m², or 8% of their mean surface energy. The records give the forms so found, but a film with no such start may have missed as much. With hydrogen on the faces, the levels depend on which of several nearly tied arrangements is lowest. In 33 of our first 94 watered films with several forms, those within 0.1 eV of each other differed by over 0.5 eV in the vacuum's step, and by up to 1.9 eV, or 30% of an ionisation energy. One-shot gaps are wider than self-consistent ones by 10% in TiO2, 32% in CeO2, and within 5% of them in our other compounds that had both."], "members": [{"member": "HfO2", "note": "A film that we count as having left this phase is 0.28 J/m² lower in r²SCAN+rVV10. Any faces with which it leaves its phase are passed over, so its faces needn't be those that it has at other thicknesses. The bare film that its change counts from is only metastable, 0.30 J/m² over one that has left the phase, in r²SCAN+rVV10.", "r²SCAN+rVV10": 4.84, "one-shot HSE06": 6.09}, {"member": "ZrO2", "note": "A film that we count as having left this phase is 0.17 J/m² lower in r²SCAN+rVV10. Any faces with which it leaves its phase are passed over, so its faces needn't be those that it has at other thicknesses. The bare film that its change counts from is only metastable, 0.11 J/m² over one that has left the phase, in r²SCAN+rVV10.", "r²SCAN+rVV10": 4.32, "one-shot HSE06": 5.54}, {"member": "Hf0.5Zr0.5O2", "note": "A film that we count as having left this phase is 0.24 J/m² lower in r²SCAN+rVV10. Any faces with which it leaves its phase are passed over, so its faces needn't be those that it has at other thicknesses.", "r²SCAN+rVV10": 4.42, "one-shot HSE06": 5.67}], "agreement": {"margin": 0.05, "one-shot HSE06 against r²SCAN+rVV10": {"on_each_member's_sign": {"agree": 3, "disagree": 0}, "on_each_pair's_order": {"agree": 3, "disagree": 0}, "mean_difference": 1.24, "mean_absolute_difference_as_percent_of_the_mean_size": 27.4, "mean_absolute_difference_in_changes_between_members_as_percent_of_their_mean_size": 5.8}}}, {"quantity": "the crystal's ionisation energy through the film's faces, as their mean, in eV", "methods_and_checks": ["Single points, in VASP unless another code is named, on r²SCAN+rVV10 structures that the learned potential PET-MAD searched, at 0 K with static nuclei. One-shot HSE06 is HSE06's energy and levels on r²SCAN+rVV10's orbitals, without self-consistency. The crystals' ionisation energies in HSE06, one-shot or self-consistent, against 9 from photoemission on oxides and GaN: 7% off on average (our mark is 10%), and 3 are too large in size; the changes between them are 71% off (mark 50%), and 24 of 27 go the right way. This missed our marks. A search with twice the effort, from another seed, found a lower form, by over 0.02 J/m², in 3 of 34 films with an ending or moved ions that keep their phase. The largest gain was 0.09 J/m², or 8% of their mean surface energy. The records give the forms so found, but a film with no such start may have missed as much. With hydrogen on the faces, the levels depend on which of several nearly tied arrangements is lowest. In 33 of our first 94 watered films with several forms, those within 0.1 eV of each other differed by over 0.5 eV in the vacuum's step, and by up to 1.9 eV, or 30% of an ionisation energy. One-shot gaps are wider than self-consistent ones by 10% in TiO2, 32% in CeO2, and within 5% of them in our other compounds that had both."], "members": [{"member": "HfO2", "note": "A film that we count as having left this phase is 0.28 J/m² lower in r²SCAN+rVV10. Any faces with which it leaves its phase are passed over, so its faces needn't be those that it has at other thicknesses. The bare film that its change counts from is only metastable, 0.30 J/m² over one that has left the phase, in r²SCAN+rVV10.", "r²SCAN+rVV10": 8.9, "one-shot HSE06": 9.61}, {"member": "ZrO2", "note": "A film that we count as having left this phase is 0.17 J/m² lower in r²SCAN+rVV10. Any faces with which it leaves its phase are passed over, so its faces needn't be those that it has at other thicknesses. The bare film that its change counts from is only metastable, 0.11 J/m² over one that has left the phase, in r²SCAN+rVV10.", "r²SCAN+rVV10": 8.74, "one-shot HSE06": 9.46}, {"member": "Hf0.5Zr0.5O2", "note": "A film that we count as having left this phase is 0.24 J/m² lower in r²SCAN+rVV10. Any faces with which it leaves its phase are passed over, so its faces needn't be those that it has at other thicknesses.", "r²SCAN+rVV10": 8.89, "one-shot HSE06": 9.59}], "agreement": {"margin": 0.05, "one-shot HSE06 against r²SCAN+rVV10": {"on_each_member's_sign": {"agree": 3, "disagree": 0}, "on_each_pair's_order": {"agree": 2, "disagree": 0, "too_close_to_tell": 1}, "mean_difference": 0.71, "mean_absolute_difference_as_percent_of_the_mean_size": 8.0, "mean_absolute_difference_in_changes_between_members_as_percent_of_their_mean_size": 12.5}}}, {"quantity": "the energy of the change from the bare film, against free HCl at 0 K, in eV for each (HCl taken up)", "methods_and_checks": ["Single points, in VASP unless another code is named, on r²SCAN+rVV10 structures that the learned potential PET-MAD searched, at 0 K with static nuclei. One-shot HSE06 is HSE06's energy and levels on r²SCAN+rVV10's orbitals, without self-consistency. It hasn't been checked against measurements. A search with twice the effort, from another seed, found a lower form, by over 0.02 J/m², in 3 of 34 films with an ending or moved ions that keep their phase. The largest gain was 0.09 J/m², or 8% of their mean surface energy. The records give the forms so found, but a film with no such start may have missed as much."], "members": [{"member": "HfO2", "note": "A film that we count as having left this phase is 0.28 J/m² lower in r²SCAN+rVV10. Any faces with which it leaves its phase are passed over, so its faces needn't be those that it has at other thicknesses. The bare film that its change counts from is only metastable, 0.30 J/m² over one that has left the phase, in r²SCAN+rVV10.", "r²SCAN+rVV10": -2.949, "r²SCAN": -2.866, "PBEsol": -2.647, "LDA": -2.767, "one-shot HSE06": -2.827}, {"member": "ZrO2", "note": "A film that we count as having left this phase is 0.17 J/m² lower in r²SCAN+rVV10. Any faces with which it leaves its phase are passed over, so its faces needn't be those that it has at other thicknesses. The bare film that its change counts from is only metastable, 0.11 J/m² over one that has left the phase, in r²SCAN+rVV10.", "r²SCAN+rVV10": -2.589, "r²SCAN": -2.449, "PBEsol": -2.338, "LDA": -2.625, "one-shot HSE06": -2.428}], "agreement": {"margin": 0.03, "all methods": {"on_each_member's_sign": {"agree": 2, "disagree": 0}, "on_each_pair's_order": {"agree": 1, "disagree": 0}}, "r²SCAN against r²SCAN+rVV10": {"on_each_member's_sign": {"agree": 2, "disagree": 0}, "on_each_pair's_order": {"agree": 1, "disagree": 0}, "mean_difference": 0.111, "mean_absolute_difference_as_percent_of_the_mean_size": 4.0, "mean_absolute_difference_in_changes_between_members_as_percent_of_their_mean_size": 15.8}, "PBEsol against r²SCAN+rVV10": {"on_each_member's_sign": {"agree": 2, "disagree": 0}, "on_each_pair's_order": {"agree": 1, "disagree": 0}, "mean_difference": 0.276, "mean_absolute_difference_as_percent_of_the_mean_size": 10.0, "mean_absolute_difference_in_changes_between_members_as_percent_of_their_mean_size": 14.2}, "LDA against r²SCAN+rVV10": {"on_each_member's_sign": {"agree": 2, "disagree": 0}, "on_each_pair's_order": {"agree": 1, "disagree": 0}, "mean_difference": 0.073, "mean_absolute_difference_as_percent_of_the_mean_size": 3.9, "mean_absolute_difference_in_changes_between_members_as_percent_of_their_mean_size": 60.6}, "one-shot HSE06 against r²SCAN+rVV10": {"on_each_member's_sign": {"agree": 2, "disagree": 0}, "on_each_pair's_order": {"agree": 1, "disagree": 0}, "mean_difference": 0.141, "mean_absolute_difference_as_percent_of_the_mean_size": 5.1, "mean_absolute_difference_in_changes_between_members_as_percent_of_their_mean_size": 10.8}}}, {"quantity": "the mean surface stress, in N/m", "methods_and_checks": ["Single points, in VASP unless another code is named, on r²SCAN+rVV10 structures that the learned potential PET-MAD searched, at 0 K with static nuclei. One-shot HSE06 is HSE06's energy and levels on r²SCAN+rVV10's orbitals, without self-consistency. It hasn't been checked against measurements. A search with twice the effort, from another seed, found a lower form, by over 0.02 J/m², in 3 of 34 films with an ending or moved ions that keep their phase. The largest gain was 0.09 J/m², or 8% of their mean surface energy. The records give the forms so found, but a film with no such start may have missed as much."], "members": [{"member": "HfO2", "note": "A film that we count as having left this phase is 0.28 J/m² lower in r²SCAN+rVV10. Any faces with which it leaves its phase are passed over, so its faces needn't be those that it has at other thicknesses. The bare film that its change counts from is only metastable, 0.30 J/m² over one that has left the phase, in r²SCAN+rVV10.", "r²SCAN+rVV10": 0.19}, {"member": "ZrO2", "note": "A film that we count as having left this phase is 0.17 J/m² lower in r²SCAN+rVV10. Any faces with which it leaves its phase are passed over, so its faces needn't be those that it has at other thicknesses. The bare film that its change counts from is only metastable, 0.11 J/m² over one that has left the phase, in r²SCAN+rVV10.", "r²SCAN+rVV10": 0.22}, {"member": "Hf0.5Zr0.5O2", "note": "A film that we count as having left this phase is 0.24 J/m² lower in r²SCAN+rVV10. Any faces with which it leaves its phase are passed over, so its faces needn't be those that it has at other thicknesses.", "r²SCAN+rVV10": 0.3}]}]}